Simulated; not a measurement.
{"formula": "Na3Li3CdCl8", "space_group": "R-3m", "property": "refractive index and optical absorption", "method": {"name": "r²SCAN by independent particles, moved to HSE06's gap, without excitons, local fields, phonons or spin–orbit coupling", "program": "dft", "known_error": "In our tests on 54 crystals with direct gaps over 1.2 eV, it missed the refractive index measured below the gap by 3% on average, while Abbe numbers were about a quarter too high, and absorption near the edge was often only half the measured."}, "notes": ["The onsets rest on HSE06's gap, which is too narrow in such halides, and leave out excitons, which lower a real edge and so take back part of that error. In our tests on five, that gap lay from 1.5 eV under the measured edge of absorption to 0.3 above it.", "The remaining notes are on the crystal's structure and ground state.", "The gap of a halide in r²SCAN is typically 25 to 35% too narrow, by our tests."], "values": {"refractive_index_at_long_wavelengths": 1.67, "electronic_permittivity": 2.8, "refractive_index_at_589_nm": 1.69, "refractive_index_at_589_nm_by_polarisation": {"across c": 1.7, "along c": 1.69}, "birefringence_at_long_wavelengths": 0.007, "birefringence_at_589_nm": 0.008, "abbe_number": 46, "onset_of_direct_absorption_at_1_per_μm_eV": 5.95, "onset_above_band_gap_eV": 0.32, "onset_of_direct_absorption_at_10_per_μm_eV": 6.66, "direct_absorption_at_589_nm_per_μm": 0, "efficiency_of_an_ideal_solar_cell_0.5_μm_thick_by_direct_absorption_percent": 0.0}, "structure": {"cell": {"a": 7.547, "c": 19.084}, "sites": [["Na", "9d", 0.5, 0, 0.5], ["Li", "9e", 0.5, 0, 0], ["Cd", "3a", 0, 0, 0], ["Cl", "6c", 0, 0, 0.2568], ["Cl", "18h", 0.1658, 0.8342, 0.5902]], "relaxed_in": "r²SCAN", "starting_structure": "a calculated one from the Alexandria database"}, "ground_state": {"method": "r²SCAN", "program": "dft", "energy_above_hull_meV_per_atom": 12, "magnetic_order": "none"}, "notes_on_the_results": {"notes": ["Every transition is moved up by 0.75 eV, which makes the least direct gap 5.63 eV, as in HSE06. That is also its band gap.", "The transition across r²SCAN's least direct gap, at Γ, is forbidden or nearly so: its Kane energy 2|p|²/m is under 0.01 eV. The first transition at that point whose mean Kane energy is 1 eV or more lies 0.30 eV higher.", "Direct absorption that is under 1 per μm, but can still matter in a thick piece, begins at the least direct gap of 5.63 eV.", "Some polarisation reaches 1 per μm at 5.94 eV, and at 6.02 eV all of them do, a spread of 0.08 eV. By axis, it is first reached at 5.94 eV across c and 6.02 eV along c.", "Up to 13 eV, the mean ε₂, smoothed by 0.1 eV, has peaks of 1.3 at 7.5 eV, 3.8 at 8.9 eV and 5.8 at 11.9 eV."]}, "run_times": {"this_property": ["HSE06 single point with band energies (15 atoms, 16 k-points, bands at 2 k-points): 8 s on 16 vCPUs (AMD EPYC).", "r²SCAN single point with independent-particle optics (15 atoms, 4×4×4 k-mesh, 116 bands, k·p interpolation between the k-points): 47 s on 4 vCPUs (Intel Xeon).", "r²SCAN single point with independent-particle optics (15 atoms, 4×4×4 k-mesh, 1 k-point for the optics, 36 empty bands): 11 s on 4 vCPUs (AMD EPYC).", "Together these used 6.0 vCPU-minutes."]}}